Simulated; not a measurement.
{"material": "amorphous Sb₁₉S₈₁", "nominal_atomic_percent": {"S": 81.0, "Sb": 19.0}, "how_its_cells_were_made": "A learned potential (a NEP) cooled 6 melts of about 100 atoms (starting temperature 1200 K) at 0.7 K/ps, under 0.3 GPa, and another, PET-MAD, annealed them. VASP, in r²SCAN+rVV10 without spin, then relaxed each glass's atoms and volume at 0 K. The melts were cooled under a load, which was chosen to bring six trial glasses near their measured densities. So fast a quench leaves more disorder than a real glass has, and the composition may really crystallise or unmix.", "cells": 6, "density": {"method": "The volume that VASP's r²SCAN+rVV10 gave after the learned potential's quench.", "known_error": "It was about 4% under the measured density in 32 chalcogenide glasses and films.", "g_per_cm3": 2.99}, "thermal_conductivity": {"method": "Calculated by the harmonic theory of Allen and Feldman, in r²SCAN+rVV10 without spin, by our plane-wave PAW DFT code. That relaxed each cell's atoms again at its volume, to 0.003 eV/Å, and found its force constants by perturbation theory, at 300 eV and Γ. They were interpolated to 4×4×4 wavevectors, with the long-ranged forces of the Born charges. Those forces are left out in cells 1, 2, 3, 4 and 6, where the filled and empty levels at that k-point, which may be a defect's, lie within 0.5 eV, and the levels there are smeared by 0.05 eV. A mode's diffusivity sums its couplings to the others by the heat flux, and we gave that sum's delta function a Gaussian's standard deviation of 0.53 to 0.56 meV, which is four spacings of the lower half of the modes. The modes have Bose–Einstein statistics, and the structure is frozen at every temperature. Anharmonicity, the long free paths of sound waves, any electrons' heat and a film's interfaces are left out.", "known_error": "It usually reads low, and it failed its check on changes. For about 35 chalcogenide glasses and films at room temperature, it gave a median of about 0.75 of the measured value, and 0.6 to 1.15 for eight in ten. Most bulk selenides read about 0.7, as did Ge₂Sb₂Te₅, the best-measured film, while one laboratory's films and two Te-rich glasses mostly read high. It followed the changes among bulk Ge–Ga–Se glasses, but among like tellurides it did worse than assuming none. Other temperatures are unchecked, and many such glasses soften or crystallise below 600 K.", "numerical_tests": "In tests on about ten chalcogenide cells, another k-point moved the value at 300 K by up to 4%, and the recommended 500 eV by about 1% at most. Leaving out the Born charges' forces lowered it by 2 to 6%. VASP's force constants, with our own sum, gave 7% more in one cell. Twice the atoms moved GeSe₂'s by −1 ± 3%.", "cautions": ["Some of these results are doubtful; see the notes after them."], "at_300_k_w_per_m_k": 0.159, "its_standard_error_over_the_cells": 0.003, "by_cell_at_300_k_w_per_m_k": {"1": 0.159, "2": 0.163, "3": 0.16, "4": 0.146, "5": 0.164, "6": 0.16}, "thermal_diffusivity_at_300_k_mm2_per_s": 0.116, "by_temperature_w_per_m_k": {"100 K": 0.139, "150 K": 0.15, "200 K": 0.155, "250 K": 0.157, "300 K": 0.159, "400 K": 0.16, "500 K": 0.161, "600 K": 0.161}, "notes_on_the_results": {"cautions": ["In cells 3, 4, 5 and 6, some interpolated modes away from Γ are imaginary, and are left out."]}}, "minimum_thermal_conductivity": {"method": "Cahill and Pohl's formula, for comparison, with the speeds of sound from Voigt's averages of VASP's r²SCAN+rVV10 elastic constants. For those a learned potential proposed how the ions follow a strain.", "known_error": "It reads high. For about 35 chalcogenides, the value at 300 K was a median 1.3 times the measured one, and 1.1 to 2.1 for eight in ten. Such cells' Young's moduli average about 14% under the measured ones, so the speeds are probably a little low.", "longitudinal_and_transverse_speeds_km_per_s": [2.43, 1.3], "at_300_k_w_per_m_k": 0.3, "at_high_temperature_w_per_m_k": 0.31}, "thermodynamics": {"method": "Our harmonic sums over the same r²SCAN+rVV10 modes of our DFT code, at constant volume.", "known_error": "They weren't checked against measurements. They leave out anharmonicity, expansion, the glass transition and the configurational entropy.", "heat_capacity_j_per_g_k": {"100 K": 0.289, "150 K": 0.364, "200 K": 0.409, "250 K": 0.438, "300 K": 0.456, "400 K": 0.477, "500 K": 0.487, "600 K": 0.493}, "vibrational_entropy_at_300_k_j_per_k_and_mole_of_atoms": 34.7, "zero_point_energy_mev_per_atom": 38.0}, "vibrations": {"method": "Our sums over the same harmonic r²SCAN+rVV10 modes and Allen–Feldman diffusivities of our DFT code, with the cells pooled. A participation ratio is 1 where all atoms share a mode's energy equally.", "known_error": "They weren't checked against measurements. In four cells of various glasses, VASP's wavenumbers agreed within about 5 cm⁻¹ (root mean square). So small a cell describes the lowest band poorly, and overstates a localised mode's participation ratio.", "columns": ["per cent of the modes", "their mean diffusivity in mm²/s", "per cent of the conductivity at 300 K", "their mean participation ratio at Γ", "per cent of the infrared intensity at Γ, by the Born charges of cell 5"], "by_wavenumber_per_cm": {"0 to 50": [12.4, 0.347, 41.0, 0.38, 2.6], "50 to 100": [19.6, 0.178, 33.1, 0.4, 6.7], "100 to 150": [14.6, 0.103, 14.0, 0.31, 9.2], "150 to 200": [9.8, 0.052, 4.6, 0.17, 13.8], "200 to 250": [7.4, 0.022, 1.4, 0.1, 8.9], "250 to 300": [10.5, 0.039, 3.4, 0.12, 29.9], "300 to 350": [9.2, 0.028, 2.1, 0.09, 18.2], "350 to 400": [3.2, 0.003, 0.1, 0.05, 2.5], "400 to 450": [3.7, 0.003, 0.1, 0.05, 1.4], "450 to 500": [7.0, 0.004, 0.2, 0.05, 3.6], "500 to 550": [1.8, 0.001, 0.0, 0.03, 1.5], "550 to 600": [0.6, 0.001, 0.0, 0.02, 1.6], "600 to 650": [0.3, 0.001, 0.0, 0.02, 0.0], "650 to 700": [0.1, 0.0, 0.0, 0.02, 0.0]}}, "run_times": ["r²SCAN+rVV10 relaxation, perturbation theory and Allen–Feldman sums in our DFT code, 5 runs (97 to 104 atoms): 435 to 597 s each on 16 vCPUs (AMD EPYC).", "r²SCAN+rVV10 relaxation, perturbation theory with a field and Allen–Feldman sums in our DFT code (103 atoms): 673 s on 16 vCPUs (AMD EPYC)."]}